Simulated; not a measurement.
{"formula": "Ba4Pb2Zn4B14O31", "space_group": "P1", "property": "band gap under pressure", "method": {"name": "r²SCAN, from cells of slightly less and more volume with the shape and atoms relaxed, at 0 K", "program": "dft", "known_error": "In our tests of r²SCAN on nine mostly stiff crystals without moments, the gap's dE/d ln V was on average 1.0 eV from the measured one and its dE/dP 7 meV per GPa, though a soft crystal's error per GPa can be many times that."}, "notes": ["The slopes leave out spin–orbit coupling, which can change them.", "The remaining notes are on the crystal's structure and ground state.", "The gap in r²SCAN is typically 20 to 30% too narrow, by our tests.", "With spin–orbit coupling a gap in r²SCAN is usually too narrow, so it needn't be nearer the real one than the gap without."], "caution": "Some of these results are doubtful; see the notes after them.", "structure": {"cell": {"a": 7.021, "b": 7.063, "c": 16.114, "alpha": 79.03, "beta": 82.62, "gamma": 60.36}, "sites": [["Ba", "1a", 0, 0, 0], ["Ba", "1a", 0.0173, 0.5665, 0.2492], ["Ba", "1a", 0.2805, 0.4159, 0.837], ["Ba", "1a", 0.7466, 0.1512, 0.3991], ["Pb", "1a", 0.431, 0.0267, 0.616], ["Pb", "1a", 0.6815, 0.4341, 0.6222], ["Zn", "1a", 0.067, 0.4772, 0.4699], ["Zn", "1a", 0.3509, 0.2845, 0.0743], ["Zn", "1a", 0.6619, 0.2845, 0.1733], ["Zn", "1a", 0.9578, 0.0899, 0.7819], ["B", "1a", 0.1161, 0.5362, 0.6315], ["B", "1a", 0.1263, 0.9665, 0.2141], ["B", "1a", 0.2413, 0.7678, 0.4169], ["B", "1a", 0.3597, 0.044, 0.4248], ["B", "1a", 0.3768, 0.0835, 0.2616], ["B", "1a", 0.3916, 0.919, 0.8274], ["B", "1a", 0.5024, 0.8721, 0.0155], ["B", "1a", 0.5124, 0.6952, 0.2337], ["B", "1a", 0.6298, 0.6465, 0.4238], ["B", "1a", 0.6397, 0.4833, 0.9874], ["B", "1a", 0.6606, 0.5243, 0.8238], ["B", "1a", 0.7813, 0.7981, 0.8325], ["B", "1a", 0.8879, 0.6009, 0.0366], ["B", "1a", 0.9412, 0.9554, 0.6248], ["O", "1a", 0.078, 0.5652, 0.0642], ["O", "1a", 0.083, 0.7273, 0.3994], ["O", "1a", 0.0883, 0.7348, 0.6492], ["O", "1a", 0.1536, 0.1107, 0.2495], ["O", "1a", 0.1866, 0.0852, 0.8373], ["O", "1a", 0.1923, 0.9701, 0.4342], ["O", "1a", 0.3037, 0.3544, 0.6618], ["O", "1a", 0.3059, 0.7565, 0.2063], ["O", "1a", 0.3247, 0.1905, 0.4848], ["O", "1a", 0.336, 0.0792, 0.0166], ["O", "1a", 0.3683, 0.1588, 0.3408], ["O", "1a", 0.4099, 0.2319, 0.1947], ["O", "1a", 0.4397, 0.722, 0.8066], ["O", "1a", 0.4595, 0.6004, 0.4173], ["O", "1a", 0.4691, 0.7183, 0.9884], ["O", "1a", 0.5469, 0.8482, 0.2607], ["O", "1a", 0.5629, 0.9653, 0.8328], ["O", "1a", 0.5809, 0.8458, 0.4429], ["O", "1a", 0.6044, 0.3346, 0.0537], ["O", "1a", 0.6515, 0.4082, 0.9078], ["O", "1a", 0.6773, 0.4866, 0.2336], ["O", "1a", 0.6986, 0.3779, 0.764], ["O", "1a", 0.7087, 0.8124, 0.0424], ["O", "1a", 0.7624, 0.0444, 0.5769], ["O", "1a", 0.8293, 0.5965, 0.8153], ["O", "1a", 0.8351, 0.4784, 0.4157], ["O", "1a", 0.8615, 0.4554, 0.0018], ["O", "1a", 0.9338, 0.0024, 0.189], ["O", "1a", 0.9411, 0.8382, 0.8487], ["O", "1a", 0.967, 0.5333, 0.5862], ["O", "1a", 0.9858, 0.0977, 0.657]], "relaxed_in": "r²SCAN", "starting_structure": "a calculated one from the Materials Project"}, "values": {"gap_slope_with_pressure_meV_per_GPa": null, "gap_slope_with_log_volume_eV": null, "least_direct_gap_slope_with_log_volume_eV": null, "hydrostatic_bulk_modulus_GPa": 53.2}, "ground_state": {"method": "r²SCAN", "program": "dft", "energy_above_hull_meV_per_atom": 0, "band_gap_eV": 4.17, "band_gap_with_spin_orbit_eV": 3.87, "magnetic_order": "none"}, "notes_on_the_results": {"notes": ["With 2% less and more volume (steps of 0.02 in ln V), and the shape and atoms relaxed, the pressure changes by +1.14 and −0.99 GPa, which is a bulk modulus of 53.2 GPa. Each 1% of volume changes a by 0.30%, b by 0.21% and c by 0.42%, and the angles too.", "The r²SCAN gap changes by +36 meV when squeezed and by −45 meV when stretched. Those make no single slope. The squeezed side alone gives a dE/d ln V of −1.80 eV and the stretched side −2.25, and neither counts as a result.", "The least direct gap changes by +38 meV when squeezed and by −77 meV when stretched. Those make no single slope. The squeezed side alone gives a dE/d ln V of −1.90 eV and the stretched side −3.87, and neither counts as a result.", "The remaining notes are on the crystal's structure and ground state.", "The ground state's band edges weren't searched for again with spin–orbit coupling, so its gap with that may be too wide."]}, "run_times": {"this_property": ["r²SCAN relaxation in a fixed cell, 11 runs (55 atoms, 72 k-points): from 3.0 min (3 steps) to 8.2 min (10 steps) on 16 vCPUs (Intel Xeon), summing to 62 min.", "r²SCAN single point with band energies, 3 runs (55 atoms, 24 k-points, bands at 39 k-points): 54 to 78 s each on 16 vCPUs (Intel Xeon), summing to 3.4 min.", "Together these used 17 vCPU-hours."]}}